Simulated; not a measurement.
{"formula": "Mg3TiIr4", "space_group": "P4/mmm", "property": "orbital make-up of the electronic states", "method": {"name": "r²SCAN, with Löwdin's projections of the states", "program": "our DFT code", "known_error": "In our tests on 61 crystals, our DFT code and VASP agreed within 0.05 eV on a centre and 1 point on a share nine times in ten, but another choice of orbitals often changes a share by 10 to 60% of itself, and typically moves a centre by 0.1 eV, or by 0.3 for an early metal's d and 0.7 for a metal's p."}, "notes": ["Our DFT code projects the states on free atoms' orbitals, made orthogonal by Löwdin's method, and our own script averages over energy, so counts and shares are approximate.", "A shell's centre is the mean energy of the middle 80% of its filled states, over all its element's atoms, and its marks are the means around their 10% and 90% points. Its count includes its share of the bonds, so a formally empty shell has one too.", "Energies are from the Fermi level, and states are counted down to −12 eV, or −17 for Ti 3d. A shell may have gaps between its marks, so its centre is a mean and needn't be a level. Weight in a distant band can pull a mark far out, and the centre too.", "Densities of states are of both spins, and are converged to about 5%, except beside narrow peaks and in dips. Those at the Fermi level are averaged over about 0.1 eV, so beside a steep edge they take in its tail.", "The rest of the states lies in shells that aren't named, such as most elements' outer s, or in no orbital, as between the atoms. Most metals' empty p shells aren't projected on, so their neighbours' counts and shares take in part of that weight.", "These states are calculated without spin–orbit coupling, which would split Ir 5d."], "structure": {"cell": {"a": 4.347, "c": 6.197}, "sites": [["Mg", "1a", 0, 0, 0], ["Mg", "1b", 0, 0, 0.5], ["Mg", "1c", 0.5, 0.5, 0], ["Ti", "1d", 0.5, 0.5, 0.5], ["Ir", "4i", 0, 0.5, 0.2548]], "relaxed_in": "r²SCAN", "starting_structure": "a calculated one from the Alexandria database"}, "values": {"filled_shells": {"Ti 3d": {"electrons_per_atom": 2.8, "centre_eV": -2.63, "lower_mark_eV": -4.5, "upper_mark_eV": -0.6}, "Ir 5d": {"electrons_per_atom": 8.4, "centre_eV": -2.41, "lower_mark_eV": -4.2, "upper_mark_eV": -0.8}}, "states_at_the_fermi_level_per_eV_per_atom": 0.34, "mean_states_per_eV_per_atom_in_ranges_from_the_fermi_level": {"−1.5 to 0 eV": 1.02, "−0.3 to 0 eV": 0.43, "0 to 0.3 eV": 0.3, "0 to 1.5 eV": 0.19}, "shares_at_the_fermi_level_percent": {"Ir 5d": 47, "Ti 3d": 15, "the rest": 38}, "states_at_the_fermi_level_per_eV_per_atom_of_its_element": {"Ti 3d": 0.41, "Ir 5d": 0.32}}, "ground_state": {"method": "r²SCAN", "program": "our DFT code", "energy_above_hull_meV_per_atom": 20, "magnetic_order": "none"}, "notes_on_the_results": {"notes": ["Within 1.5 eV of the Fermi level the density of states, per eV and atom and averaged over about 0.1 eV, is highest (1.62) at −1.35 eV. Within 1.5 eV of the Fermi level it is lowest (0.092) at +1.10 eV."]}, "run_times": {"this_property": ["Our DFT code, r²SCAN single point with density of states (8 atoms, 384 k-points, 2,475-point k-mesh for the density of states): 26 s on 4 vCPUs (AMD EPYC)."]}}